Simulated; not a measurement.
{"material": "amorphous SiO₂/largely crystalline HfO₂ with an oxide layer of Te, at 10.9×10¹⁴ cations/cm²", "family": "thinner and thicker dipole layers between amorphous silica and largely crystalline hafnia", "design": {"dopant": "Te", "codopant": null, "share": 50, "cations": 12}, "added_cations_1e14_per_cm2": {"Te": 10.88}, "method": "Learned potentials made this structure. NEP89 quenched the two films, and PET-MAD relaxed them, and then, with every mass set to 25 u, melted the middle of the stack at 5000 K, held it at 3200 K for 4.5 ps, cooled it to 1400 K in 9 ps and then to 100 K, and relaxed it. r²SCAN at 500 eV (PAW, Γ point, dipole correction) then relaxed it for up to 12 steps, towards 0.12 eV/Å. Atoms tagged 0 stayed where the potentials put them, and those tagged 2 moved as one body. The undoped stacks' and crystalline oxides' values were calculated beforehand in the DFT code, with the same PAW files. A threshold shift is the vacuum step of a blank, which is the same stack with a layer of HfO₂, less this stack's. The blank's layer has as many cations as this one. What HSE06 adds to the blank is taken from a blank with eight. No cell was tested for whether bonds still join the silica to the hafnia.", "check_against_measurements": "At this dose the method failed its check. With La, Al and Y, mean shifts from the blank were 0.37 V off, where predicting no shift gives 0.29, though the three came out in the measured order. From the stack with no layer, which wasn't the check's zero, they were 0.20 V off. The measured values were interpolated or scaled from other doses, and the other elements and quantities are unchecked at this one. No measured shift was compared for Te.", "limits": "There is no silicon channel, gate metal or fixed charge, and the layer was put at the interface by hand. The potentials have no explicit long-range electrostatics. PET-MAD's energies favour large dipoles more than r²SCAN's do, so it probably exaggerates differences between layers. The slab's free faces can set its gap. The melt's height is fixed by an assumed volume for each oxide, which the added thickness mostly repeats.", "note": "This is one small glass. Its step scatters from glass to glass by 0.6 to 1.2 V, depending on the layer, so only the mean of many is a prediction. A state's shares are as the DFT code divides it among the atoms, and another division would give other shares.", "zero_of_the_shifts": "The blank only adds HfO₂ to HfO₂, which should shift nothing, yet its vacuum step lies 0.41 ± 0.05 V from that of the stack with no layer, for an unknown cause. So the zero of these shifts is unsure by about that much, and those from the blank were mostly more negative than the measured ones.", "threshold_shift_of_all_cells_V": {"mean": -0.941, "standard_error": 0.08, "cells": 128, "mean_from_the_stack_with_no_layer": -0.531}, "r2SCAN": {"vacuum_step_hafnia_less_silica_eV": -2.367, "slab_gap_eV": 3.015, "highest_filled_state_shares": {"Si": 0.04, "O": 0.82, "Hf": 0.01, "Te": 0.12}, "lowest_empty_state_shares": {"Si": 0.0, "O": 0.43, "Hf": 0.03, "Te": 0.54}, "threshold_shift_V": 0.454, "largest_force_left_eV_per_angstrom": 0.081, "dopants": {"Te": {"effective_coordination_number": 3.36, "oxygen_bond_angstrom": 1.934, "share_of_its_oxygens_on_Si": 0.24, "share_of_its_oxygens_on_Hf": 0.39}}, "Si_O_Si_bridges": 42, "oxygens_on_one_Si": 12, "O_O_bonds": 0}, "structure_from_the_learned_potentials": {"cell_angstrom": [10.5, 10.5, 32.0], "elements": "Si O Si O O O O O O Si O O O O Si Si O Si O Si O O O O Si O Si Si O O Si O O Si Si Si O O O Si O Si O O O Si Si Si Si O O O O O O O O O O O Si Si O O Si O O Si O O O O O O O Hf Hf O O Hf O O O Hf O O Hf O Hf O O Hf O Hf O O Hf Hf O O Hf O O Hf O O O O Hf Hf Hf O O O O O Hf O Hf O O O O O O O O Hf Hf O O O Hf Hf Hf O O O O O O Hf Hf O O Te O O Te Te O Te Te O O O O Te O O O Te O O O O Te Te O O Te O Te Te O O O O O O", "tags": "000101000011010100011110011110011111011001010010000110010001110111100011112121111121212121212111112212112121222211122122222112111221221212221222111111111111111111111111111111111111", "positions_angstrom": [[9.522, 5.212, 6.558], [1.116, 10.161, 7.769], [8.882, 2.516, 6.551], [1.869, 9.812, 12.26], [2.77, 6.05, 5.726], [9.709, 5.769, 12.35], [8.828, 3.955, 5.774], [6.67, 3.954, 9.124], [2.35, 8.626, 5.844], [1.227, 9.735, 6.179], [7.912, 8.382, 18.525], [1.668, 6.665, 12.76], [7.623, 1.512, 6.284], [4.654, 8.25, 10.276], [9.323, 7.994, 6.498], [3.423, 4.394, 9.298], [2.025, 3.406, 5.463], [4.542, 7.228, 9.009], [2.175, 1.933, 7.514], [2.804, 0.314, 11.362], [10.413, 0.565, 13.554], [0.773, 1.895, 9.642], [2.408, 1.868, 11.682], [5.944, 7.46, 8.19], [6.15, 8.318, 6.81], [4.362, 10.478, 11.649], [6.678, 7.857, 19.501], [9.758, 8.063, 9.57], [2.644, 0.164, 9.737], [8.635, 5.38, 7.926], [1.447, 2.0, 6.057], [6.743, 9.94, 10.612], [6.548, 2.092, 10.948], [0.904, 9.579, 16.36], [0.212, 7.001, 12.08], [1.384, 2.822, 10.846], [1.71, 0.561, 5.336], [4.306, 3.073, 9.605], [8.084, 1.848, 16.718], [3.375, 7.465, 6.294], [9.518, 6.581, 5.716], [9.404, 4.266, 11.841], [7.717, 8.217, 6.39], [4.242, 5.759, 9.645], [3.365, 7.484, 7.919], [2.111, 4.739, 6.44], [0.612, 9.64, 13.3], [8.258, 4.146, 8.901], [6.875, 0.624, 7.451], [3.033, 4.495, 7.735], [9.944, 7.774, 8.004], [8.868, 5.912, 18.57], [0.246, 3.349, 11.877], [5.924, 9.937, 6.903], [8.842, 2.826, 8.149], [0.941, 9.045, 14.802], [4.935, 7.755, 5.839], [0.576, 4.932, 6.938], [10.242, 9.147, 5.81], [8.121, 7.954, 9.737], [8.046, 9.621, 9.725], [5.858, 2.648, 9.587], [5.98, 1.523, 8.443], [0.288, 7.203, 10.462], [5.412, 9.269, 11.313], [8.953, 4.368, 10.314], [8.284, 3.537, 12.781], [1.67, 0.915, 8.666], [10.326, 1.927, 6.18], [8.086, 10.448, 8.296], [2.112, 4.154, 10.239], [9.685, 9.663, 10.063], [3.084, 1.041, 21.155], [9.974, 8.982, 20.642], [1.402, 4.713, 26.659], [1.389, 10.3, 21.144], [8.408, 6.158, 25.129], [1.532, 7.428, 19.218], [8.364, 9.077, 22.617], [10.073, 7.702, 22.425], [3.224, 9.019, 20.92], [1.396, 1.124, 23.006], [6.651, 2.322, 24.653], [10.29, 2.395, 22.57], [1.396, 2.269, 26.597], [3.131, 6.264, 21.178], [3.151, 3.565, 26.236], [1.298, 6.394, 22.938], [6.652, 3.572, 26.24], [9.907, 3.957, 21.403], [4.906, 9.963, 26.656], [3.128, 2.464, 22.539], [10.149, 7.565, 24.638], [3.125, 7.784, 22.534], [8.423, 1.446, 22.904], [5.678, 2.476, 18.274], [8.423, 10.485, 21.055], [4.855, 10.391, 21.263], [6.656, 10.292, 24.843], [8.408, 9.97, 26.654], [6.586, 2.473, 22.554], [3.156, 5.036, 24.844], [6.592, 1.074, 21.127], [6.792, 7.78, 22.517], [10.152, 10.291, 24.832], [1.459, 3.648, 22.725], [3.15, 2.315, 24.648], [5.515, 4.161, 11.957], [4.906, 0.906, 25.134], [10.155, 8.818, 26.222], [1.403, 0.903, 25.121], [10.144, 2.319, 24.642], [3.067, 2.382, 18.261], [5.324, 7.332, 18.957], [8.413, 6.502, 23.012], [8.404, 2.277, 26.605], [4.906, 6.154, 25.132], [1.33, 8.88, 22.598], [3.157, 8.817, 26.226], [6.666, 7.57, 24.647], [3.159, 7.563, 24.643], [3.157, 10.288, 24.835], [4.9, 4.715, 26.664], [4.855, 3.701, 22.728], [4.963, 8.893, 22.709], [1.405, 7.522, 26.592], [3.187, 4.948, 14.462], [1.331, 5.023, 21.216], [10.043, 7.562, 18.809], [8.415, 7.526, 26.604], [6.654, 5.042, 24.85], [6.574, 9.085, 20.677], [8.403, 0.91, 25.127], [1.404, 6.149, 25.125], [8.512, 5.036, 20.401], [4.898, 2.272, 26.61], [7.272, 6.766, 20.667], [4.91, 7.522, 26.602], [8.405, 4.72, 26.661], [10.154, 5.036, 24.84], [5.032, 6.355, 22.848], [6.66, 8.82, 26.232], [10.151, 3.566, 26.232], [1.406, 9.963, 26.647], [5.819, 8.586, 12.711], [7.246, 3.322, 17.511], [10.219, 1.053, 21.049], [8.544, 6.881, 15.45], [6.503, 2.793, 12.807], [0.801, 1.952, 14.833], [0.363, 6.546, 17.072], [5.166, 5.562, 13.438], [2.894, 8.653, 18.732], [2.542, 1.521, 14.669], [10.277, 9.009, 17.376], [10.176, 8.41, 12.71], [4.585, 0.12, 19.194], [1.966, 6.32, 14.67], [10.179, 6.396, 20.799], [0.862, 3.348, 16.705], [0.372, 5.258, 14.738], [4.496, 1.079, 17.607], [2.398, 9.153, 16.85], [0.516, 0.678, 16.337], [7.071, 6.23, 12.972], [8.138, 3.418, 19.135], [8.017, 10.269, 17.375], [9.57, 5.512, 16.25], [3.194, 3.846, 20.95], [5.64, 6.978, 14.976], [4.72, 5.06, 21.284], [1.717, 10.131, 19.177], [1.177, 2.629, 18.391], [7.111, 7.769, 14.079], [4.868, 1.174, 22.993], [5.959, 4.127, 14.422], [6.144, 10.377, 17.106], [1.141, 4.285, 19.316], [7.152, 4.069, 21.587], [8.302, 0.444, 19.082]]}, "structure_after_r2SCAN": {"cell_angstrom": [10.5, 10.5, 32.0], "elements": "Si O Si O O O O O O Si O O O O Si Si O Si O Si O O O O Si O Si Si O O Si O O Si Si Si O O O Si O Si O O O Si Si Si Si O O O O O O O O O O O Si Si O O Si O O Si O O O O O O O Hf Hf O O Hf O O O Hf O O Hf O Hf O O Hf O Hf O O Hf Hf O O Hf O O Hf O O O O Hf Hf Hf O O O O O Hf O Hf O O O O O O O O Hf Hf O O O Hf Hf Hf O O O O O O Hf Hf O O Te O O Te Te O Te Te O O O O Te O O O Te O O O O Te Te O O Te O Te Te O O O O O O", "tags": "000101000011010100011110011110011111011001010010000110010001110111100011112121111121212121212111112212112121222211122122222112111221221212221222111111111111111111111111111111111111", "positions_angstrom": [[9.522, 5.212, 6.558], [1.116, 10.161, 7.769], [8.882, 2.516, 6.551], [1.86, 9.845, 12.175], [2.77, 6.05, 5.726], [9.769, 5.78, 12.324], [8.828, 3.955, 5.774], [6.67, 3.954, 9.124], [2.35, 8.626, 5.844], [1.227, 9.735, 6.179], [7.896, 8.558, 18.358], [1.712, 6.762, 12.722], [7.623, 1.512, 6.284], [4.639, 8.272, 10.26], [9.323, 7.994, 6.498], [3.425, 4.402, 9.292], [2.025, 3.406, 5.463], [4.542, 7.228, 9.009], [2.175, 1.933, 7.514], [2.832, 0.348, 11.323], [10.368, 0.632, 13.391], [0.77, 1.884, 9.646], [2.446, 1.898, 11.648], [5.944, 7.46, 8.19], [6.15, 8.318, 6.81], [4.377, 10.5, 11.642], [6.667, 8.039, 19.334], [9.766, 8.074, 9.563], [2.689, 0.19, 9.702], [8.635, 5.38, 7.926], [1.447, 2.0, 6.057], [6.746, 9.955, 10.591], [6.53, 2.096, 10.956], [0.86, 9.735, 16.2], [0.246, 7.03, 12.04], [1.399, 2.833, 10.823], [1.71, 0.561, 5.336], [4.305, 3.083, 9.607], [8.047, 2.007, 16.543], [3.375, 7.465, 6.294], [9.518, 6.581, 5.716], [9.438, 4.282, 11.824], [7.717, 8.217, 6.39], [4.246, 5.764, 9.651], [3.365, 7.484, 7.919], [2.111, 4.739, 6.44], [0.577, 9.7, 13.17], [8.258, 4.146, 8.901], [6.875, 0.624, 7.451], [3.033, 4.495, 7.735], [9.944, 7.774, 8.004], [8.839, 6.071, 18.386], [0.27, 3.349, 11.871], [5.924, 9.937, 6.903], [8.842, 2.826, 8.149], [0.915, 9.148, 14.678], [4.935, 7.755, 5.839], [0.576, 4.932, 6.938], [10.242, 9.147, 5.81], [8.13, 7.953, 9.748], [8.052, 9.619, 9.718], [5.854, 2.651, 9.582], [5.98, 1.523, 8.443], [0.319, 7.212, 10.424], [5.411, 9.288, 11.281], [8.966, 4.365, 10.308], [8.326, 3.557, 12.778], [1.67, 0.915, 8.666], [10.326, 1.927, 6.18], [8.086, 10.448, 8.296], [2.102, 4.171, 10.215], [9.687, 9.673, 10.06], [3.057, 1.267, 20.972], [9.969, 9.196, 20.468], [1.387, 4.96, 26.465], [1.363, 10.51, 20.946], [8.392, 6.405, 24.935], [1.52, 7.661, 19.068], [8.345, 9.307, 22.424], [10.057, 7.922, 22.23], [3.212, 9.241, 20.735], [1.376, 1.353, 22.814], [6.635, 2.569, 24.459], [10.27, 2.612, 22.374], [1.38, 2.516, 26.403], [3.117, 6.476, 21.003], [3.136, 3.812, 26.042], [1.277, 6.62, 22.748], [6.637, 3.819, 26.046], [9.903, 4.164, 21.202], [4.89, 10.21, 26.462], [3.113, 2.696, 22.341], [10.134, 7.812, 24.444], [3.119, 8.01, 22.335], [8.406, 1.677, 22.723], [5.674, 2.696, 18.039], [8.414, 10.698, 20.844], [4.834, 10.616, 21.058], [6.64, 10.539, 24.649], [8.393, 10.217, 26.46], [6.571, 2.682, 22.356], [3.14, 5.283, 24.65], [6.58, 1.281, 20.939], [6.78, 8.01, 22.322], [10.136, 10.538, 24.638], [1.439, 3.869, 22.532], [3.135, 2.562, 24.454], [5.622, 4.242, 11.914], [4.89, 1.154, 24.94], [10.14, 9.066, 26.028], [1.388, 1.15, 24.927], [10.129, 2.566, 24.448], [3.08, 2.642, 18.04], [5.301, 7.479, 18.857], [8.404, 6.729, 22.835], [8.388, 2.524, 26.411], [4.89, 6.401, 24.938], [1.321, 9.103, 22.409], [3.141, 9.064, 26.032], [6.65, 7.817, 24.453], [3.144, 7.81, 24.449], [3.142, 10.535, 24.641], [4.884, 4.962, 26.47], [4.842, 3.938, 22.522], [4.954, 9.124, 22.523], [1.389, 7.769, 26.398], [3.246, 5.085, 14.424], [1.314, 5.239, 21.024], [10.017, 7.724, 18.626], [8.4, 7.773, 26.41], [6.639, 5.29, 24.656], [6.553, 9.29, 20.485], [8.388, 1.158, 24.933], [1.389, 6.396, 24.931], [8.493, 5.216, 20.212], [4.883, 2.519, 26.416], [7.293, 6.977, 20.506], [4.895, 7.77, 26.408], [8.389, 4.967, 26.467], [10.139, 5.284, 24.646], [5.016, 6.578, 22.646], [6.645, 9.067, 26.038], [10.135, 3.813, 26.038], [1.391, 10.21, 26.453], [5.815, 8.599, 12.674], [7.242, 3.517, 17.29], [10.203, 1.269, 20.863], [8.649, 7.001, 15.304], [6.536, 2.847, 12.778], [0.686, 2.047, 14.649], [0.378, 6.662, 16.966], [5.252, 5.633, 13.365], [2.866, 8.858, 18.536], [2.426, 1.658, 14.529], [10.256, 9.156, 17.226], [10.157, 8.439, 12.631], [4.556, 0.377, 19.004], [2.036, 6.439, 14.621], [10.159, 6.601, 20.614], [0.791, 3.494, 16.574], [0.453, 5.373, 14.669], [4.483, 1.314, 17.409], [2.364, 9.334, 16.69], [0.419, 0.813, 16.16], [7.14, 6.29, 12.926], [8.076, 3.6, 18.94], [7.982, 10.458, 17.177], [9.621, 5.612, 16.112], [3.181, 4.074, 20.764], [5.731, 7.03, 14.931], [4.701, 5.291, 21.075], [1.725, 10.346, 18.984], [1.198, 2.824, 18.24], [7.157, 7.841, 14.012], [4.85, 1.408, 22.795], [5.984, 4.197, 14.378], [6.121, 10.553, 16.958], [1.14, 4.494, 19.126], [7.145, 4.269, 21.4], [8.302, 0.624, 18.881]]}, "run_times": ["melt and quench of 2 cells with the learned potential PET-MAD, 64 runs (180 atoms): 2,871 to 10,060 s each on 4 vCPUs (AMD EPYC, Intel Xeon).", "r²SCAN relaxation, 128 runs (180 atoms): 181 to 1,734 s each on 16 vCPUs (AMD EPYC, Intel Xeon).", "HSE06 single point, 4 runs (180 atoms): 1,315 to 2,470 s each on 16 vCPUs (Intel Xeon)."]}